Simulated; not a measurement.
{"formula": "BaMg5As4", "space_group": "P-3m1", "property": "point defect", "of": {"defect": "Ba vacancy"}, "method": {"name": "r²SCAN supercell at one k-point, searched from several starting structures in PBEsol, corrected for its size, and set against HSE06's band edges", "program": "VASP 6.6.1, with our DFT code for the band edges and the permittivity, and pydefect 0.10.1 for the correction"}, "notes": ["Charges from +2 to −2 were calculated, in a supercell of 70 atoms whose images lie 11.6 Å apart. There, at one mean-value k-point, away from Γ, VASP relaxed 15 defect structures with PBEsol, and then, with r²SCAN, the best at each charge that the defect held. A relaxation stops, often at its first step in the second functional, once it is predicted to gain under 4 meV more in the first or 8 meV in the second, and that gain is counted. One that runs out of steps may have up to 50 meV left. The size correction (after Kumagai and Oba) uses a static permittivity of 19.5 to 19.7 by axis.", "At a charge of 0 or above, the vacancy's holes can bond the anions around it in many ways. So further starting structures brought those anions together, or moved one towards the empty site. The most promising new structures, if any, were also relaxed in r²SCAN, and count where it finds them clearly lower. A still lower one isn't ruled out.", "Only the nearest neighbours are listed, so longer bonds may be left out.", "The remaining notes are on the crystal's structure and ground state.", "The gap in r²SCAN is typically 20 to 30% too narrow, by our tests."], "caution": "Some of these results are doubtful; see the notes after them.", "values": {"host_band_gap_eV": 1.38, "stable_charges": [0, -1, -2], "transition_levels": [{"charges": "0/-1", "above_valence_band_eV": 0.01, "below_conduction_band_eV": 1.37, "kind": "shallow acceptor"}, {"charges": "-1/-2", "above_valence_band_eV": 0.04, "below_conduction_band_eV": 1.34, "kind": "shallow acceptor"}], "formation_energy_with_fermi_level_at_valence_band_top_eV": {"+2": 2.65, "0": 2.05, "-1": 2.06, "-2": 2.1}, "formation_energy_with_fermi_level_in_mid_gap_eV": 0.72, "growth_for_these_energies": {"favours_the_defect": "most", "chemical_potentials_from_elements_at_0_K_eV": {"Ba": -3.08}, "in_equilibrium_with": ["the phases into which the crystal would decompose, in its place", "solid Mg₃As₂ from the Materials Project", "solid BaMg₂As₂ from the Materials Project", "solid MgAs₄ from the Materials Project"]}, "opposite_growth": {"chemical_potentials_from_elements_at_0_K_eV": {"Ba": -1.8}, "in_equilibrium_with": ["the phases into which the crystal would decompose, in its place", "elemental Mg", "solid Mg₃As₂ from the Materials Project", "solid BaMg₂As₂ from the Materials Project"], "adds_to_formation_energy_eV": 1.28}}, "structure": {"cell": {"a": 4.373, "c": 14.499}, "sites": [["Ba", "1a", 0, 0, 0], ["Mg", "1b", 0, 0, 0.5], ["Mg", "2d", "1/3", "2/3", 0.2051], ["Mg", "2d", "1/3", "2/3", 0.6627], ["As", "2d", "1/3", "2/3", 0.3931], ["As", "2d", "1/3", "2/3", 0.8507]], "relaxed_in": "r²SCAN", "starting_structure": "a calculated one, made by putting other elements into a structure from the Materials Project or the Crystallography Open Database and relaxing it with the learned potential PET-OMat"}, "ground_state": {"method": "r²SCAN", "program": "our DFT code", "energy_above_hull_meV_per_atom": 27, "magnetic_order": "none"}, "notes_on_the_results": {"notes": ["Aligned by the mean electrostatic potential, HSE06's valence-band top lies 0.22 eV below r²SCAN's, and its conduction-band bottom 0.05 eV above r²SCAN's, whose gap is 1.12 eV with the supercell's settings. Unless it is said below, a deep level stays put while those edges move, so its depth changes by that edge's shift.", "The level (0/−1) is shallow: no deeper state of its hole was found by a search that began in PBEsol, and a hydrogen-like model with a calculated band mass of 0.32 free-electron masses binds it by roughly 0.011 eV. The level (−1/−2) is shallow: no deeper state of its hole was found by a search that began in PBEsol, and a hydrogen-like model with a calculated band mass of 0.32 free-electron masses binds it by roughly 0.045 eV. No positive state was found to be stable in the gap (though the crossing (+2/−2) lies only 0.14 eV inside the valence band).", "At a charge of −2, its 6 nearest As (at first 3.33 Å away) move about 0.05 Å outwards, and its 6 nearest Mg (at first 3.90 Å away) move about 0.1 Å inwards.", "At a charge of +2 it or the atoms near it can rearrange, but the best such structure that was found misses being stable by 0.60 eV where it comes nearest: one As atom nearby moves 3.3 Å, into the empty site, and then has 2 As at 2.54 Å and 1 Mg at 2.90 Å.", "These energies put the crystal 27 meV per atom above its competing phases of other formulas, which is within the functional's error, so it is taken as level with them, which narrows the chemical potentials' range or fixes them.", "With the Fermi level at the valence-band top, the formation energy is 3.23 eV at a charge of +1. By these runs that charge is never stable, and in a larger cell the defect may not keep it.", "With the Fermi level less than 0.33 eV below the conduction-band bottom its energy is below zero, so it would form until it had pushed the Fermi level back."], "on_the_method": {"known_error": "This sort of defect wasn't checked systematically, but donors' levels deeper than 0.1 eV were 0.4 eV from measured ones on average, and anion vacancies' 0.6 eV; formation energies were 0.5 eV off for Schottky and Frenkel pairs, nearly all in halides, and a like calculation of neutral oxygen vacancies was 0.8 eV off."}}, "run_times": {"this_property": ["Our DFT code, r²SCAN single point (10 atoms, 54 k-points): 6 s on 4 vCPUs (AMD EPYC).", "Our DFT code, HSE06 single point with band energies (10 atoms, 72 k-points, bands at 1 k-point): 47 s on 16 vCPUs (AMD EPYC).", "Our DFT code, r²SCAN single point with band energies (10 atoms, 98 k-points, bands at 4 k-points): 7 s on 4 vCPUs (AMD EPYC).", "Our DFT code, r²SCAN DFPT Γ-point phonons, permittivity and Born charges with their ground state (10 atoms, 72 k-points, 300-point k-mesh for the density and further k-points of its own for the field's response): 47 s on 16 vCPUs (AMD EPYC).", "pydefect, finite-size charge corrections, 15 runs: 2 s each on 4 vCPUs (Intel Xeon), summing to 30 s.", "Its runs, timed or not, include those on the perfect crystal, and any on an element, but not those behind its hull of competing phases."]}}